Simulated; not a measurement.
{"formula": "MoTe2", "space_group": "R3m", "property": "core-level shift in X-ray photoemission", "of": {"line": "Te 3d", "reference": "NiTe₂, in space group 164"}, "method": {"name": "r²SCAN without spin–orbit coupling, with a core electron taken out of one atom in a supercell of 48 atoms, and the valence electrons relaxed (ΔSCF). Our own script subtracts the reference crystal's result", "program": "VASP 6.6.1, with our DFT code and pydefect 0.10.1 for a charged supercell's images", "known_error": "In our tests on 31 lines of mostly covalent crystals with a gap and no oxygen or halogen, it missed the measured shifts by 0.3 eV on average, usually too high, and by about 0.9 in diamond, AlN and ZnS, while in ionic oxides most shifts were about 1 eV too high."}, "notes": ["The hole leaves the supercell charged. The screening part includes a correction of +0.13 eV for its periodic images, with the electrons' permittivity of 8.6 to 18.9 that our DFT code gives in r²SCAN.", "Counted from the valence band's top, as the known error's measurements of such crystals are too, a shift tells as much of that top as of the atom's charge. Counted from the Fermi level, as most spectra are, the line would lie higher by up to that top's real distance from the conduction band. The top is r²SCAN's, whose error differs between kinds of state, so a small shift between two crystals with unlike tops may be the functional's.", "If the valence band's top is mainly of the p states of Te, spin–orbit coupling would raise it, and the shift with it, by tenths of an eV.", "The sites of Te are numbered as the structure lists them, and a value without a site is the mean over its atoms.", "A positive shift is a higher binding energy than the reference's. The initial-state part is from the level's depth in the ground state, and the screening part is positive where the hole is screened less well than in the reference. Satellites, vibrations and surfaces are left out.", "The level's depth is from the crystal's own cell, and the screening part from two runs of the supercell with the same settings, with the hole and without. There the hole's atom is a species of its own, and the others may have softer PAW files.", "The reference was calculated at its measured structure.", "The remaining notes are on the crystal's structure and ground state.", "Without spin–orbit coupling, a narrow gap in r²SCAN+rVV10 of a compound of Sb, Te, Hg or Tl can be too wide as well as too narrow."], "structure": {"cell": {"a": 3.546, "c": 21.336}, "sites": [["Mo", "3a", 0, 0, 0], ["Te", "3a", 0, 0, 0.2494], ["Te", "3a", 0, 0, 0.4174]], "relaxed_in": "r²SCAN+rVV10", "starting_structure": "a calculated one from the Alexandria database"}, "values": {"binding_energy_from_the_valence_band_top_eV": 572.46, "binding_energy_shift_eV": -0.16, "initial_state_part_eV": -0.8, "screening_part_eV": 0.64, "binding_energy_from_the_valence_band_top_by_site_eV": {"Te1": 572.46, "Te2": 572.46}, "binding_energy_shift_by_site_eV": {"Te1": -0.16, "Te2": -0.16}, "initial_state_part_by_site_eV": {"Te1": -0.8, "Te2": -0.8}, "screening_part_by_site_eV": {"Te1": 0.64, "Te2": 0.64}, "counted_from": "the valence band's top", "reference_counted_from": "the Fermi level"}, "ground_state": {"method": "r²SCAN+rVV10", "program": "our DFT code", "energy_above_hull_meV_per_atom": 0, "magnetic_order": "none"}, "run_times": {"this_property": ["Our DFT code, r²SCAN DFPT permittivity and Born charges with their ground state (3 atoms, 400 k-points, further k-points of its own for the field's response): 31 s on 4 vCPUs (AMD EPYC).", "pydefect, image-charge correction: 2 s on 4 vCPUs (AMD EPYC).", "Its runs, timed or not, include those on its reference."]}}